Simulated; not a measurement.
{"formula": "Tc", "space_group": "P6_3/mmc", "property": "the elastic constants, and the bulk, shear and Young's moduli", "method": {"name": "small strains, starting from the crystal as relaxed in MS2", "program": "VASP 6.6.1", "run_in": "MS2", "as_run": ["VASP strained the relaxed crystal, in MS2."], "in_general": "The cell is strained slightly along each independent direction, its atoms are relaxed, and the elastic constants are read from the stresses, in the ground state's own method and magnetic order. The moduli are Hill's means for a dense polycrystal at 0 K. They say how a perfect crystal gives at first, and nothing of when it yields or breaks. Our DFT code, VASP or ABINIT gives the forces and stresses, and our own scripts fit the constants to them. Outside our DFT code they also relax the atoms, and they correct VASP's stress for its cutoff."}, "notes": ["VASP strained the relaxed crystal, in MS2."], "structure": {"cell": {"a": 2.726, "c": 4.375}, "sites": [["Tc", "2c", "1/3", "2/3", 0.25]], "relaxed_in": "MS2", "starting_structure": "a measured one from the Crystallography Open Database"}, "values": {"bulk_modulus_in_GPa": 326, "shear_modulus_in_GPa": 136, "Young's_modulus_in_GPa": 359}, "notes_on_the_results": {"notes": ["Elastic constants in GPa (atoms relaxed under strains of about 2%, x along a and y in the plane of a and b): C₁₁ = 523, C₁₂ = 260, C₁₃ = 196, C₃₃ = 586, C₄₄ = 118.", "A polycrystal, by Hill's mean: bulk modulus 326 GPa, shear modulus 136 GPa, Young's modulus 359 GPa, Poisson's ratio 0.32."]}, "run_times": {"this_calculation": ["The learned potential PET-OMat, finite-difference Hessian to precondition DFT's relaxation, 4 runs (2 atoms): 1 to 11 s each on 4 vCPUs (AMD EPYC), summing to 23 s.", "VASP, MS2 relaxation in a fixed cell for the elastic constants, 2 runs (2 atoms, 17,100 k-points, 1 step): 56 to 80 s each on 16 vCPUs.", "VASP, MS2 relaxation in a fixed cell for the elastic constants, 2 runs (2 atoms, 17,100 k-points): 28 min (9 steps) and 31 min (7 steps) on 32 vCPUs (AMD EPYC).", "Together these used 32 vCPU-hours."]}}